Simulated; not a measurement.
{"formula": "K2Mg2O3", "space_group": "P2_1/c", "property": "spin–orbit splittings at the band edges", "method": {"name": "r²SCAN with spin–orbit coupling", "program": "dft", "known_error": "In our tests on 11 semiconductors with no atom heavier than tellurium, r²SCAN's split-off energies were typically 5% under the measured ones (in Carrier and Wei, arXiv:cond-mat/0403409), while its gaps are usually too narrow, and its spin splittings have had only one test against measurement (Sakano et al., arXiv:1205.3005)."}, "notes": ["The bands, and so the gap, were made self-consistent with spin–orbit coupling, with no atom moved.", "The crystal has an inversion, which with time reversal keeps every level twofold, so no band's spins are split.", "The remaining notes are on the crystal's structure and ground state.", "The gap in r²SCAN is typically 20 to 30% too narrow, by our tests."], "caution": "The crystal's structure or ground state is in some doubt; see the notes after the results.", "values": {"r²SCAN_gap_without_the_coupling_eV": 3.72, "r²SCAN_gap_with_the_coupling_eV": 3.72, "valence_top_at": "Γ", "conduction_bottom_at": "Γ", "valence_spin_splitting_meV": 0, "valence_spin_splitting_coefficient_α_eV_Å": 0, "conduction_spin_splitting_meV": 0, "conduction_spin_splitting_coefficient_α_eV_Å": 0}, "structure": {"cell": {"a": 5.864, "b": 6.195, "c": 6.315, "beta": 113.79}, "sites": [["K", "4e", 0.1794, 0.1286, 0.4275], ["Mg", "4e", 0.3371, 0.6071, 0.576], ["O", "2a", 0, 0, 0], ["O", "4e", 0.4171, 0.6427, 0.2948]], "relaxed_in": "r²SCAN", "starting_structure": "a calculated one from the Materials Project"}, "ground_state": {"method": "r²SCAN", "program": "dft", "energy_above_hull_meV_per_atom": 23, "magnetic_order": "none"}, "notes_on_the_results": {"notes": ["Without the coupling, neither edge is a threefold level that lies clear of the other bands, so no split-off energy is given.", "The remaining notes are on the crystal's structure and ground state.", "Learned potentials relaxed some other structures of this formula and put them higher, and DFT didn't calculate them, so one may still be lower."]}, "run_times": {"this_property": ["r²SCAN+SOC single point with band energies (14 atoms, 48 k-points, with a search for the band edges over many further k-points): 17 s on 16 vCPUs (Intel Xeon)."]}}